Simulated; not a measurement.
{"formula": "Cu2AlBS4", "space_group": "I-4", "property": "point defect", "of": {"defect": "F on S's site"}, "method": {"name": "HSE06 supercell at one k-point, with the atoms held where r²SCAN left them after a search in PBEsol, and corrected for its size", "program": "VASP 6.6.1, with our DFT code for the band gap and the permittivities, and pydefect 0.10.1 for the correction", "known_error": "Twenty donors' levels were 0.13 eV from measured ones on average, but the eight deeper than 0.1 eV were 0.3 off and the worst 1.2."}, "notes": ["VASP then ran HSE06 on six of the defect's structures and on the perfect cell, with the atoms held. Those are the states that were stable in r²SCAN or might become so, and the hybrid hasn't tested any other charge. The valence-band top is the perfect cell's highest level, moved by r²SCAN's step from its k-point to the true top, and the gap of 3.0 eV is HSE06's by our DFT code.", "Only the nearest neighbours are listed, so longer bonds may be left out.", "The remaining notes are on the crystal's structure and ground state.", "r²SCAN puts Cu's and Ag's filled d levels too high, so such a compound's gap is typically 0.6 to 1.1 eV too narrow, and can close."], "caution": "Some of these results are doubtful; see the notes after them.", "values": {"host_band_gap_eV": 3.0, "stable_charges": [1, -1], "further_charges_may_be_stable": true, "transition_levels": [{"charges": "+1/-1", "above_valence_band_eV": 2.04, "below_conduction_band_eV": 0.96}]}, "structure": {"cell": {"a": 5.122, "c": 9.85}, "sites": [["Cu", "2a", 0, 0, 0], ["Cu", "2c", 0, 0.5, 0.25], ["Al", "2b", 0, 0, 0.5], ["B", "2d", 0, 0.5, 0.75], ["S", "8g", 0.2192, 0.2794, 0.6362]], "relaxed_in": "r²SCAN", "starting_structure": "a calculated one, made by putting other elements into a structure from the Materials Project or the Crystallography Open Database and relaxing it with the learned potential PET-OMat"}, "ground_state": {"method": "r²SCAN", "program": "our DFT code", "energy_above_hull_meV_per_atom": 12, "magnetic_order": "none"}, "notes_on_the_results": {"notes": ["Charges from +1 to −3 were calculated, in a supercell of 48 atoms whose images lie 9.5 Å apart. There, at one mean-value k-point, away from Γ, VASP relaxed 19 defect structures with PBEsol, and then, with r²SCAN, the best at each charge that the defect held. A relaxation stops, often at its first step in the second functional, once it is predicted to gain under 4 meV more in the first or 8 meV in the second, and that gain is counted. One that runs out of steps may have up to 50 meV left. The size correction (after Kumagai and Oba) uses a static permittivity of 8.5.", "As the Fermi level rises through the gap, the defect's charge goes from +1 to −1. (+1/−1) lies 2.04 eV above the valence-band top and 0.96 eV below the conduction-band bottom. It takes more than one electron at once, but there the charge 0 lies 0.01 eV higher, so near that a negative U isn't shown.", "Counting from the valence-band top, the study from r²SCAN's energies, in the same gap, has (+1/0) at 1.97 eV; (0/−1) unsettled at 2.24 eV. That study's energy at a charge of 0 isn't plain r²SCAN's, whose self-interaction tends to spread a carrier. The trapped electron's energy is taken from its orbital, as calculated in the same structure without that carrier. Not all of that study's levels are settled.", "At a charge of +1, it has 1 Al at 1.68 Å, where S had 1 B at 1.95 Å, 1 Al at 2.26 Å and 2 Cu at 2.27 to 2.32 Å (of which 2 Cu are now 2.85 Å away and 1 B is now 2.91 Å away), and lies 0.6 Å off the site. At a charge of −1, it has 1 B at 1.41 Å and 1 Al at 2.27 Å, where S had 1 B at 1.95 Å, 1 Al at 2.26 Å and 2 Cu at 2.27 to 2.32 Å (of which 2 Cu are now 2.58 to 2.82 Å away), and lies 0.9 Å off the site, and one Cu atom has moved 0.9 Å off its site.", "With self-interaction taken out, the study in r²SCAN traps an electron 1.03 eV from the conduction-band bottom, at a charge of 0. Methods can differ by half an eV or more on such a carrier, even on one structure.", "HSE06 often makes so wide a gap too narrow, by a few tenths of an eV or, in the widest, by over 2 eV, so levels may lie further from one edge or both than is given, and one just inside the true gap may be missed."]}, "run_times": {"this_property": ["Our DFT code, r²SCAN single point (8 atoms, 75 k-points): 6 s on 4 vCPUs (AMD EPYC).", "Our DFT code, HSE06 single point with band energies (8 atoms, 75 k-points, bands at 4 k-points): 32 s on 16 vCPUs (AMD EPYC).", "Our DFT code, r²SCAN single point with band energies (8 atoms, 128 k-points, bands at 4 k-points): 6 s on 4 vCPUs (AMD EPYC).", "Our DFT code, r²SCAN DFPT Γ-point phonons, permittivity and Born charges with their ground state (8 atoms, 128 k-points, further k-points of its own for the field's response): 17 s on 16 vCPUs (AMD EPYC).", "pydefect, finite-size charge corrections, 31 runs: 2 to 3 s each on 4 vCPUs (AMD EPYC), summing to 74 s.", "Its runs, timed or not, include those on the perfect crystal, and the semilocal search for the defect's structures."]}}